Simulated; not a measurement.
{"formula": "SrCuZnGa", "space_group": "R3m", "property": "Bader charges", "method": {"name": "r²SCAN, with Bader's analysis of the density", "program": "our DFT code", "known_error": "In our tests on over 100 crystals, our DFT code's and VASP's mean charges of an element differed by 0.01 e in the median, and by about 0.3 e at most, in perchlorates, where our DFT code's match a calculation with all the electrons."}, "notes": ["A Bader charge is not an oxidation state: in a salt it's usually smaller, and in an alloy it also counts how the atoms share the space.", "Our own script averages the atoms' charges, and gives any maximum of the density on a bond between two like atoms of a non-metal or metalloid to those atoms.", "Electrons between the atoms, as in an electride, count as an atom's unless the density has a maximum there."], "structure": {"cell": {"a": 4.274, "c": 16.584}, "sites": [["Sr", "3a", 0, 0, 0], ["Cu", "3a", 0, 0, 0.1888], ["Zn", "3a", 0, 0, 0.5159], ["Ga", "3a", 0, 0, 0.8043]], "relaxed_in": "r²SCAN", "starting_structure": "a calculated one from the Alexandria database"}, "values": {"mean_charges_e": {"Sr": 1.35, "Cu": -0.55, "Zn": -0.23, "Ga": -0.57}, "mean_basin_volumes_Å3": {"Sr": 21.9, "Cu": 20.1, "Zn": 20.0, "Ga": 25.4}}, "ground_state": {"method": "r²SCAN", "program": "our DFT code", "energy_above_hull_meV_per_atom": 54, "magnetic_order": "none"}, "run_times": {"this_property": ["Our DFT code, r²SCAN single point with Bader charges (4 atoms, 2,560 k-points): 47 s on 4 vCPUs (AMD EPYC)."]}}